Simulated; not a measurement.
{"formula": "ZnAl2O4", "space_group": "Fd-3m", "property": "the electronic and static permittivities, Born charges and optical vibrations at Γ", "method": {"name": "the dielectric response, starting from the crystal as relaxed in PBEsol", "program": "our DFT code", "run_in": "PBEsol", "as_run": ["Our DFT code calculated the response to a field and the vibrations at Γ by perturbation theory in PBEsol, for the relaxed crystal."], "by_quantity": ["birefringence: PBEsol, of the electrons alone, at long wavelengths; in size", "refractive index: PBEsol, of the electrons alone, at long wavelengths"], "in_general": "Perturbation theory gives the electronic permittivity and, except in most magnets, the Born charges. Where it can't take the ground state's functional, another stands in. Harmonic vibrations give the ions' part. Against measurements, r²SCAN's electronic permittivity was typically 5% off (HSE06's 2%), at worst 31% high or 66% low, and the top frequency 3%. Across 120 crystals, r²SCAN's static permittivity was typically 4% off below 20, and 21% above. Our DFT code gives the electrons' response and force constants. A repeat uses VASP. Our own scripts take slopes where runs give only forces or Berry phases, impose symmetry and sum rules, find the modes, and apply Gonze and Lee's formulas."}, "notes": ["Our DFT code calculated the response to a field and the vibrations at Γ by perturbation theory in PBEsol, for the relaxed crystal."], "structure": {"origin_choice": 2, "cell": {"a": 8.091}, "sites": [["Zn", "8a", 0.125, 0.125, 0.125], ["Al", "16d", 0.5, 0.5, 0.5], ["O", "32e", 0.2639, 0.2639, 0.2639]], "relaxed_in": "PBEsol", "starting_structure": "a measured one from the Crystallography Open Database"}, "values": {"electronic_permittivity": 3.49, "static_permittivity": 9.0, "refractive_index": 1.867, "birefringence": 0, "lowest_optical_vibration_at_Γ_in_cm⁻¹": 188, "highest_vibration_at_Γ_without_the_longitudinal_shift_in_cm⁻¹": 752, "highest_vibration_at_Γ_with_the_longitudinal_shift_in_cm⁻¹": 804}, "notes_on_the_results": {"notes": ["Electronic permittivity ε∞, with the ions held: 3.49. Well below the gap and above the vibrations, the mean gives a refractive index of 1.867.", "Born charges in e, as means over directions: Zn +2.09, Al +2.91, O −1.98 (principal values −2.25, −1.84 and −1.84).", "Static permittivity, with the ions free and the cell held: 9.02. Of the 5.54 that the ions add to the mean, 3.26 comes from the vibration at 474 cm⁻¹ (kinetic energy 61% Al and 35% O), 0.86 from that at 213 cm⁻¹ (55% Zn, 23% O and 22% Al) and 0.83 from that at 532 cm⁻¹ (52% O and 42% Al). The polar vibrations' mean frequency, weighted by what each adds and taken over inverse squares, is 383 cm⁻¹.", "Optical vibrations at Γ, without the longitudinal shift, in cm⁻¹: 188 (×3), 213* (×3), 245 (×3), 355 (×3), 385 (×2), 410 (×2), 462 (×3), 474* (×3), 493 (×3), 532* (×3), 582 (×2), 636 (×3), 643* (×3), 655, 744, 752. Those marked * are infrared-active. The lowest one's kinetic energy is 94% Zn, and the highest one's 100% O. With the field that a long polar wave brings, the highest frequency in any direction is 804 cm⁻¹, and that vibration's kinetic energy is 56% O and 42% Al."]}, "run_times": {"this_calculation": ["Our DFT code, PBEsol DFPT Γ-point phonons, permittivity and Born charges with their ground state (14 atoms, 4×4×4 k-mesh, 4×4×4 k-mesh for the field's response in a reduced basis): 71 s on 4 vCPUs (AMD EPYC)."]}}